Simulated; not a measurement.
{"formula": "Fe5CuAl6", "space_group": "Cmmm", "property": "electric field gradients and quadrupole couplings", "method": {"name": "r²SCAN", "program": "dft", "known_error": "In our tests on 74 crystals, none a known magnet or with a U, 83 quadrupole couplings lay typically 10% from the measured ones, but small ones can be far off, and in four salts with nearly degenerate d orbitals Fe's Mössbauer splittings were mostly 1.6 to 3 times too large."}, "notes": ["The gradients are for atoms at rest. Vzz is the tensor's principal value of largest size. A coupling is the size of eQVzz/h, for the isotope's tabulated quadrupole moment Q (Stone, IAEA, INDC(NDS)-0833, 2021). A site's number counts its element's sites in the structure's order.", "The gradients are those of the magnetic state, whose order, uneven filling of the orbitals or slight distortion can give a site a gradient or an asymmetry that the structure's symmetry forbids. Where it makes a site's atoms differ, the largest is given. An NQR line leaves out the hyperfine field of that order, which would split it.", "The remaining notes are on the crystal's structure and ground state.", "r²SCAN puts the magnetic metals Cr, Fe and Co too low in energy beside many of their compounds, so one that has been made can seem unstable, most of all where that element is among its competing phases.", "r²SCAN can give a metal moments that are too large, or that the real one lacks, and can choose the wrong order."], "caution": "Some of these results are doubtful; see the notes after them.", "structure": {"cell": {"a": 3.724, "b": 11.256, "c": 7.302}, "sites": [["Fe", "2a", 0, 0, 0], ["Fe", "4i", 0, 0.3331, 0], ["Fe", "4j", 0, 0.3349, 0.5], ["Cu", "2d", 0, 0, 0.5], ["Al", "4l", 0, 0.5, 0.2514], ["Al", "8n", 0, 0.1667, 0.2548]], "relaxed_in": "r²SCAN", "starting_structure": "a calculated one from the Alexandria database"}, "values": {"sites": {"Fe1": {"Vzz_1e21_V_per_m2": 0.33, "asymmetry": 0.55}, "Fe2": {"Vzz_1e21_V_per_m2": 1.49, "asymmetry": 0.06}, "Fe3": {"Vzz_1e21_V_per_m2": -1.64, "asymmetry": 0.28}, "Cu": {"Vzz_1e21_V_per_m2": 2.92, "asymmetry": 0.29, "Vzz_axis": "along c", "isotope": "63Cu", "quadrupole_coupling_size_MHz": 15.5, "highest_NQR_line_MHz": 7.88}, "Al1": {"Vzz_1e21_V_per_m2": 0.94, "asymmetry": 0.86, "isotope": "27Al", "quadrupole_coupling_size_MHz": 3.32, "highest_NQR_line_MHz": 0.897}, "Al2": {"Vzz_1e21_V_per_m2": -1.02, "asymmetry": 0.83, "isotope": "27Al", "quadrupole_coupling_size_MHz": 3.6, "highest_NQR_line_MHz": 0.979}}}, "ground_state": {"method": "r²SCAN", "program": "dft", "energy_above_hull_meV_per_atom": 21, "magnetic_order": "ferrimagnetic"}, "notes_on_the_results": {"notes": ["By Löwdin's projections, Cu's d orbitals hold 9.69 electrons, and dxy + dx²−y² − (dxz + dyz)/2 − dz² is −0.01, with z along the axis of Vzz. These counts move charge from anions to cations, so they compare only between sites with like neighbours, and to about 0.03 electron. A positive imbalance makes Vzz more positive, but uneven p orbitals, which aren't counted, often outweigh it.", "At Fe1, Fe2, Fe3, Al1 and Al2, a coarser mesh of k-points may change the gradient by up to a quarter, or by 0.04 × 10²¹ V/m² where it is small.", "Where the asymmetry is near 1, Vzz's sign and axis say little.", "The remaining notes are on the crystal's structure and ground state.", "The crystal's relaxation moved far from the starting structure."]}, "run_times": {"this_property": ["r²SCAN single point with electric field gradients, 2 runs (12 atoms, spin-polarised): 37 s (600 k-points) and 54 s (1,152 k-points) on 16 vCPUs (AMD EPYC).", "r²SCAN single point (12 atoms, 600 k-points, spin-polarised): 39 s on 16 vCPUs (AMD EPYC).", "Together these used 35 vCPU-minutes."]}}